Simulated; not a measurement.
{"formula": "Cu2AlBS4", "space_group": "I-4", "property": "point defect", "of": {"defect": "Al on B's site"}, "method": {"name": "r²SCAN supercell at one k-point, searched from several starting structures in PBEsol, corrected for its size, and set against HSE06's band edges", "program": "VASP 6.6.1, with our DFT code for the band edges and the permittivity, and pydefect 0.10.1 for the correction", "known_error": "This sort of defect wasn't checked systematically, but donors' levels deeper than 0.1 eV were 0.4 eV from measured ones on average, and anion vacancies' 0.6 eV; formation energies were 0.5 eV off for Schottky and Frenkel pairs, nearly all in halides, and a like calculation of neutral oxygen vacancies was 0.8 eV off."}, "notes": ["An electron that might trap itself beside it wasn't sought. Only the nearest neighbours are listed, so longer bonds may be left out. HSE06 often makes so wide a gap too narrow, by a few tenths of an eV or, in the widest, by over 2 eV, so levels may lie further from one edge or both than is given, and one just inside the true gap may be missed. The edges' error also passes into the formation energies of charged states, and of those with a shallow or localised carrier.", "The remaining notes are on the crystal's structure and ground state.", "r²SCAN puts Cu's and Ag's filled d levels too high, so such a compound's gap is typically 0.6 to 1.1 eV too narrow, and can close."], "caution": "Some of these results are doubtful; see the notes after them.", "structure": {"cell": {"a": 5.122, "c": 9.85}, "sites": [["Cu", "2a", 0, 0, 0], ["Cu", "2c", 0, 0.5, 0.25], ["Al", "2b", 0, 0, 0.5], ["B", "2d", 0, 0.5, 0.75], ["S", "8g", 0.2192, 0.2794, 0.6362]], "relaxed_in": "r²SCAN", "starting_structure": "a calculated one, made by putting other elements into a structure from the Materials Project or the Crystallography Open Database and relaxing it with the learned potential PET-OMat"}, "values": {"host_band_gap_eV": 3.0, "stable_charges": [0], "transition_levels": [], "formation_energy_with_fermi_level_at_valence_band_top_eV": {"0": 0.3, "-1": 3.82, "-2": 6.92}, "formation_energy_with_fermi_level_in_mid_gap_eV": 0.3, "growth_for_these_energies": {"favours_the_defect": "most", "chemical_potentials_from_elements_at_0_K_eV": {"Al": -2.48, "B": -0.38}, "in_equilibrium_with": ["the phases into which the crystal would decompose, in its place", "solid CuAlS₂ from the Materials Project", "solid CuBS₂ from the Materials Project"]}}, "ground_state": {"method": "r²SCAN", "program": "our DFT code", "energy_above_hull_meV_per_atom": 12, "magnetic_order": "none"}, "notes_on_the_results": {"notes": ["Charges from +2 to −2 were calculated, in a supercell of 48 atoms whose images lie 9.5 Å apart. There, at one mean-value k-point, away from Γ, VASP relaxed 17 defect structures with PBEsol, and then, with r²SCAN, the best at each charge that the defect held. A relaxation stops, often at its first step in the second functional, once it is predicted to gain under 4 meV more in the first or 8 meV in the second, and that gain is counted. One that runs out of steps may have up to 50 meV left. The size correction (after Kumagai and Oba) uses a static permittivity of 8.5.", "Aligned by the mean electrostatic potential, HSE06's valence-band top lies 0.76 eV below r²SCAN's, and its conduction-band bottom 0.08 eV above r²SCAN's, whose gap is 2.16 eV with the supercell's settings. Unless it is said below, a deep level stays put while those edges move, so its depth changes by that edge's shift.", "The defect is neutral at every Fermi level, with no level in the gap.", "At a charge of 0, it has 4 S at 2.20 Å, where B had 4 S at 1.95 Å.", "At a charge of −2 it or the atoms near it can rearrange, but the best such structure that was found misses being stable by 0.61 eV where it comes nearest: it has 4 S at 2.22 to 2.40 Å and 1 Cu at 2.44 Å, where B had 4 S at 1.95 Å, and lies 0.4 Å off the site, and one Cu atom has moved 1.1 Å towards the defect's site.", "These energies put the crystal 12 meV per atom above its competing phases of other formulas, which is within the functional's error, so it is taken as level with them, which narrows the chemical potentials' range or fixes them.", "The supercell's shape and volume were held, and the strain around this Al reaches its images, so the formation energies may be too high or too low."]}, "run_times": {"this_property": ["Our DFT code, r²SCAN single point (8 atoms, 75 k-points): 6 s on 4 vCPUs (AMD EPYC).", "Our DFT code, HSE06 single point with band energies (8 atoms, 75 k-points, bands at 4 k-points): 32 s on 16 vCPUs (AMD EPYC).", "Our DFT code, r²SCAN single point with band energies (8 atoms, 128 k-points, bands at 4 k-points): 6 s on 4 vCPUs (AMD EPYC).", "Our DFT code, r²SCAN DFPT Γ-point phonons, permittivity and Born charges with their ground state (8 atoms, 128 k-points, further k-points of its own for the field's response): 17 s on 16 vCPUs (AMD EPYC).", "pydefect, finite-size charge corrections, 15 runs: 2 to 3 s each on 4 vCPUs (AMD EPYC), summing to 35 s.", "Its runs, timed or not, include those on the perfect crystal, and any on an element, but not those behind its hull of competing phases."]}}